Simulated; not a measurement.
{"formula": "VNi14Rh", "space_group": "Amm2", "property": "magnetocrystalline anisotropy and orbital moments", "method": {"name": "r²SCAN with spin–orbit coupling, in the projected form, by second variation, summed by tetrahedra, without the spins' canting", "program": "dft", "known_error": "On 20 ferromagnetic metals in our tests, given their measured structures and orders, it had the measured easy direction for 16 and the anisotropy constant within a factor of two for 10, but another order can reverse its sign. r²SCAN has no unique form for spins that can tilt. On 60 random magnets with small cells, in the DFT code but with smearing, older PAW data and coarser k-meshes, the spin–orbit part in its multicollinear form, which we trust less, differed from the projected form's by a median of 21%, and had the other sign for 6."}, "notes": ["The anisotropy field is 2K/M, the magnetic hardness is √(K/μ₀M²), and the bound on the energy product is for a coercivity as large as that field.", "The anisotropy is for 0 K, and includes the dipolar energy. We haven't tested the orbital moments against measurements.", "The remaining notes are on the crystal's structure and ground state.", "r²SCAN can give a metal moments that are too large, or that the real one lacks, and can choose the wrong order."], "values": {"anisotropy_constant_MJ_per_m3": 0.15, "anisotropy_energy_meV_per_magnetic_atom": 0.011, "easy_axis": "b", "hard_axis": "a", "direction_is_clear_of_the_k_point_error": true, "anisotropy_field_T": 0.65, "magnetic_hardness_parameter": 0.75, "bound_on_the_energy_product_kJ_per_m3": 65, "spin_magnetisation_T": 0.57, "orbital_moments_μB": {"spins along b": {"V": -0.009, "Ni1": 0.043, "Ni2": 0.066, "Ni3": 0.043, "Ni4": 0.061, "Ni5": 0.027, "Ni6": 0.054, "Ni7": 0.043, "Rh": 0.027}, "spins along c": {"V": -0.013, "Ni1": 0.044, "Ni2": 0.068, "Ni3": 0.044, "Ni4": 0.06, "Ni5": 0.036, "Ni6": 0.051, "Ni7": 0.042, "Rh": 0.025}}}, "structure": {"cell": {"a": 8.148, "b": 4.953, "c": 8.661}, "sites": [["V", "2a", 0, 0, 0], ["Ni", "2b", 0.5, 0, 0.1678], ["Ni", "2b", 0.5, 0, 0.6683], ["Ni", "4c", 0.2497, 0, 0.8343], ["Ni", "4c", 0.2538, 0, 0.3325], ["Ni", "4d", 0, 0.2503, 0.2484], ["Ni", "4e", 0.5, 0.2492, 0.9177], ["Ni", "8f", 0.2539, 0.2476, 0.0847], ["Rh", "2a", 0, 0, 0.4985]], "relaxed_in": "r²SCAN", "starting_structure": "a calculated one from the Alexandria database"}, "ground_state": {"method": "r²SCAN", "program": "dft", "energy_above_hull_meV_per_atom": 55, "magnetic_order": "ferrimagnetic"}, "notes_on_the_results": {"notes": ["In the calculated order, spins are parallel out to 2.46 Å, and opposed in all of the Ni5–V pairs at 2.48 Å and in none of the Ni6–Ni6 pairs at 2.48 Å. An element's sites are numbered as they come in the structure. The real crystal's pattern can be another.", "Spin–orbit coupling is added to the collinear state by second variation. In r²SCAN the spin moments within atomic spheres are V −0.95, Ni1 0.76, Ni2 0.79, Ni3 0.69, Ni4 0.87, Ni5 0.52, Ni6 0.82, Ni7 0.69, Rh 0.45 μB. The magnetic atoms are taken to be those of V, Ni1, Ni2, Ni3, Ni4, Ni5, Ni6 and Ni7.", "The easiest direction is b. Spins along c cost 0.0107 meV per magnetic atom more, and along a, the hardest, 0.0235. The barrier between the first two is K = 0.147 MJ/m³, to within about 0.037 from the k-points and how they are summed.", "In meV per magnetic atom, the energy along c less that along b is made of +0.0102 from spin–orbit coupling in second variation with smearing, +0.0004 from removing the smearing and +0.0001 from the dipolar fields between the atoms (without a sample's shape). Half the change in each element's spin–orbit energy is V −0.0018, Ni +0.0177, Rh −0.0063. That splits what two elements cause together equally between them, and would add up to the first part if second order were exact.", "Orbital moments are means over a site's atoms, projected on orthogonalised (Löwdin) atomic orbitals, in second variation, and positive where parallel to the atom's spin.", "The dipolar part is summed over the spin density of the run without spin–orbit coupling. It leaves out each atom's field on itself, taking an atom to be all the points that lie nearest to it.", "In its projected form, r²SCAN sees the spin density only along the direction that is being tested, so a tilt of the spins away from that direction has no exchange field. Symmetry lets the spins cant when they lie along some of these directions. The projected form leaves out the energy of that canting, which can exceed the whole anisotropy, and reverse its sign.", "The finest k-mesh has 6,912 points. The directions' energies are summed on it by tetrahedra, which have no smearing but converge more slowly with the k-mesh. The density, the spin and orbital moments and the elements' shares have a Gaussian smearing of 0.1 eV. The PAW data and the cutoff, of 528 eV, are the defaults of the DFT code."]}, "run_times": {"this_property": ["r²SCAN single point (16 atoms, 256 k-points, spin-polarised): 61 s on 8 vCPUs (Intel Xeon).", "NumPy and SciPy, dipolar sum over the spin density: 6 s on 8 vCPUs (Intel Xeon).", "r²SCAN single point with force-theorem magnetic anisotropy, continued from the converged state, 2 runs (16 atoms, 256 k-points, spin-polarised): 8.8 min (2,048-point k-mesh for the non-self-consistent bands) and 20 min (6,912-point k-mesh for the non-self-consistent bands) on 8 vCPUs (Intel Xeon).", "Together these used 3.9 vCPU-hours."]}}